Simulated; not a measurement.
{"formula": "Sr9In4", "space_group": "I4/m", "property": "electric field gradients and quadrupole couplings", "method": {"name": "r²SCAN", "program": "dft", "known_error": "In our tests on 74 crystals, none a known magnet or with a U, 83 quadrupole couplings lay typically 10% from the measured ones, but small ones can be far off, and in four salts with nearly degenerate d orbitals Fe's Mössbauer splittings were mostly 1.6 to 3 times too large."}, "notes": ["The gradients are for atoms at rest. Vzz is the tensor's principal value of largest size. A coupling is the size of eQVzz/h, for the isotope's tabulated quadrupole moment Q (Stone, IAEA, INDC(NDS)-0833, 2021). A site's number counts its element's sites in the structure's order.", "Spin–orbit coupling is left out, which can move the gradients at and beside In. In our tests it moved some heavy elements' by next to nothing, and Bi's in Bi₂Se₃ by over half.", "The gradients are those of the magnetic state, whose order, uneven filling of the orbitals or slight distortion can give a site a gradient or an asymmetry that the structure's symmetry forbids. Where it makes a site's atoms differ, the largest is given. An NQR line leaves out the hyperfine field of that order, which would split it."], "caution": "Some of these results are doubtful; see the notes after them.", "values": {"sites": {"Sr1": {"Vzz_1e21_V_per_m2": 5.66, "asymmetry": 0.01, "isotope": "87Sr", "quadrupole_coupling_size_MHz": 41.7, "highest_NQR_line_MHz": 6.95}, "Sr2": {"Vzz_1e21_V_per_m2": 4.52, "asymmetry": 0.16, "isotope": "87Sr", "quadrupole_coupling_size_MHz": 33.3, "highest_NQR_line_MHz": 5.54}, "Sr3": {"Vzz_1e21_V_per_m2": 1.69, "asymmetry": 0.05, "isotope": "87Sr", "quadrupole_coupling_size_MHz": 12.5, "highest_NQR_line_MHz": 2.08}, "In": {"Vzz_1e21_V_per_m2": -8.27, "asymmetry": 0.77, "Vzz_axis": "along c", "isotope": "115In", "quadrupole_coupling_size_MHz": 154, "highest_NQR_line_MHz": 24.5}}}, "structure": {"cell": {"a": 13.515, "c": 5.718}, "sites": [["Sr", "2a", 0, 0, 0], ["Sr", "8h", 0.1122, 0.3796, 0], ["Sr", "8h", 0.3129, 0.6089, 0], ["In", "8h", 0.0957, 0.7608, 0]], "relaxed_in": "r²SCAN", "starting_structure": "a calculated one, made by putting other elements into a structure from the Materials Project or the Crystallography Open Database and relaxing it with the learned potential PET-OMat"}, "ground_state": {"method": "r²SCAN", "program": "dft", "energy_above_hull_meV_per_atom": 19, "magnetic_order": "ferromagnetic", "kind_of_order_is_decided_in_this_method": false}, "notes_on_the_results": {"notes": ["By Löwdin's projections, In's p orbital along the axis of Vzz holds 0.94 electrons, and the two across it 0.82 each on average. These counts move charge from anions to cations, so they compare only between sites with like neighbours, and to about 0.03 electron. In our tests an imbalance of under 0.2 electron followed the gradient poorly.", "At Sr1, Sr2 and Sr3, a coarser mesh of k-points may change the gradient by up to a quarter, or by 0.04 × 10²¹ V/m² where it is small.", "The remaining notes are on the crystal's structure and ground state.", "The magnetic order is undecided, since a rougher run with opposed spins, which are slight within the atomic spheres, ended near or below parallel spins and wasn't followed up. DFT often gives a metal weak moments that the real one lacks, so this one's may not be real."]}, "run_times": {"this_property": ["r²SCAN single point with electric field gradients, 2 runs (13 atoms, spin-polarised): 3.1 min (180 k-points) and 4.6 min (375 k-points) on 16 vCPUs (AMD EPYC).", "r²SCAN single point (13 atoms, 180 k-points, spin-polarised): 4.5 min on 16 vCPUs (AMD EPYC).", "Together these used 3.2 vCPU-hours."]}}